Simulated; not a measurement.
{"formula": "SrAgRu2O8", "space_group": "C2/m", "property": "band gap", "method": {"name": "HSE06, without phonons or spin–orbit coupling", "program": "dft", "known_error": "In our tests HSE06 and r²SCAN disagreed on which magnets are half-metals, as on Co₂MnSi and Co₂FeSi, and we have no test of one spin's gap against measurement."}, "notes": ["HSE06 exaggerates a metal's splitting of the spins, and can make a half-metal of one that really has no such gap, or no moments.", "The calculation keeps the crystal's symmetry, so it could miss a gap that needs orbitals or charges to order, or atoms to pair.", "Spin–orbit coupling, which is left out, can open a gap in a partly filled 4d or 5d shell.", "An atomic sphere holds only a third to three quarters of a 4d or 5d ion's spin.", "The remaining notes are on the crystal's structure and ground state.", "Without a U, r²SCAN can turn an insulating oxide or halide with moments into a metal.", "r²SCAN can give a metal moments that are too large, or that the real one lacks, and can choose the wrong order."], "caution": "The crystal's structure or ground state is in some doubt; see the notes after the results.", "values": {"band_gap_eV": 0.0, "gap_of_one_spin_eV": 2.23, "sizes_of_the_largest_moments_within_atomic_spheres_μB": {"Ru": 0.63, "O": 0.18}}, "structure": {"cell": {"a": 8.537, "b": 6.08, "c": 7.619, "beta": 93.55}, "sites": [["Ag", "2a", 0, 0, 0], ["Sr", "2c", 0, 0, 0.5], ["Ru", "4i", 0.3823, 0, 0.2357], ["O", "4i", 0.2587, 0, 0.0457], ["O", "4i", 0.2841, 0, 0.4315], ["O", "8j", 0.0068, 0.2552, 0.7625]], "relaxed_in": "r²SCAN", "starting_structure": "a calculated one from the Alexandria database"}, "ground_state": {"method": "r²SCAN", "program": "dft", "energy_above_hull_meV_per_atom": 103, "band_gap_eV": 0.0, "magnetic_order": "ferromagnetic"}, "notes_on_the_results": {"notes": ["It is a half-metal in HSE06: the minority spin has a gap of 2.23 eV, with the Fermi level about 1.1 eV above the gap's lower edge.", "In r²SCAN it is a half-metal too.", "The remaining notes are on the crystal's structure and ground state.", "The ground state leaves out spin–orbit coupling, which is strong on Ru, and can change or remove the moments, and with them the order and any gap."]}, "run_times": {"this_property": ["HSE06 single point with band energies, 2 runs (12 atoms, 75 k-points, bands at 16 k-points, spin-polarised): 8.0 to 8.7 min each on 16 vCPUs (AMD EPYC).", "PBEsol+U single point, 4 runs (12 atoms, 16 k-points, spin-polarised): 6 to 17 s each on 4 vCPUs (AMD EPYC), summing to 39 s.", "PBEsol+U search for the lowest filling of the orbitals (12 atoms, 16 k-points, spin-polarised, light settings): 87 s on 4 vCPUs (AMD EPYC).", "Together these used 4.6 vCPU-hours."]}}